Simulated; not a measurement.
{"molecule": "AlH3(NH3)", "what": "The cross section and rate for the ionisation of amminetrihydridoaluminium by electrons, with its polarisability, in the gas", "formula": "H6AlN", "ligands": {"NH3": "ammine"}, "about": "Each species is calculated as one molecule in vacuum, in its lowest form found. Molecules are chosen to fill series, and some have never been made.", "series": ["The ions of MH3(NH3), in the gas", "The ions of Al(NH3)X3, in the gas", "The ions of AlH3L (L neutral), in the gas", "The ions of AlHₙ(NH3), in the gas"], "method": {"structure": "The lowest form found of the neutral, a singlet, from starts that the learned potential OrbMol-v2 proposed. It was relaxed in ωB97X-D3(BJ), in PySCF.", "cross_section": "The binary-encounter-Bethe (BEB) model of Kim and Rudd (Phys. Rev. A 50, 3954), a formula with no fitted constant, on the binding and kinetic energies of Hartree–Fock orbitals from PySCF 2.15.1. Those are in def2-TZVP. The level with the largest share (98%) of the orbital that ωB97X-D3(BJ)'s ion lacks is moved to ωB97M-V's vertical ionisation energy, as is any that lies above that, and the others keep Hartree–Fock's energies, which are often too deep. The rates depend strongly on those levels, so they're rougher than the peak. It's the total over all the ions that a collision gives, but leaves out excitation followed by autoionisation. Orbitals of like energies are listed together. Atoms beyond Ne have that basis uncontracted, and SBKJC core potentials, after Huo and Kim (Chem. Phys. Lett. 319, 576). Ionisation from those cores is left out.", "on_G₀W₀'s_levels": "The same sum, on ωB97X-D3(BJ)'s orbitals in that basis, with their binding energies from PySCF's G₀W₀ (density-fitted, by analytic continuation), and with no level moved. Each estimates a band of the photoelectron spectrum, without spin–orbit coupling, though beyond about 20 eV a real band often breaks up into satellites. Levels that DFT puts deeper than 40 eV only keep DFT's energies, and are marked so. A level's make-up is Löwdin's, in the free atoms' orbitals.", "dipole_and_polarisability": "ωB97M-V without its VV10 term, in PySCF, with all electrons in x2c-TZVPPall and diffuse functions. The polarisability is the electronic part alone, from the dipole in small static fields."}, "checks_against_measurements": ["On 13 measured peak cross sections of main-group molecules (etchants, CO2 and halides of Si, Ga, Ge and Sn), BEB on Hartree–Fock's levels is off by a mean of 1.54 Å² (20.6%), and it misses the limits that were set beforehand (20% in values, 50% in their differences, and 85% of those with the right sign). Its mean signed error is -9.8%, and its largest is 3.71 Å². Its differences between related molecules are 38% off, and 10 of the 11 that are clearly not zero have the right sign. On those 13, BEB on G₀W₀'s levels is off by 22.7%, and misses the limits too. On 7 more (alcohols, oxides of nitrogen and C2H2), which are too few to judge, the two are off by 12.5% and 20.6%, or 16.1% and 19.5% with a rough value for SiMe4.", "The rates, and the cross sections away from the peak, aren't checked.", "On 240 measured photoelectron bands up to 20 eV, of 50 small closed-shell molecules with no metal (matched in order), G₀W₀ is off by a mean of 0.24 eV (1.6%) and at most 1.0 eV, which passes the limit of 3% that was set beforehand. On 58 measured first bands of closed shells, many with heavy atoms, G₀W₀ is off by a mean of 0.15 eV (1.3%) and at most 0.5 eV, which passes the limit of 3% that was set beforehand. Radicals' aren't checked.", "On 16 measured polarisabilities (of hydrides, halides, three metallocenes and OsO4), ωB97M-V is off by a mean of 0.31 Å³ (3.6%), which passes the limit of 6% that was set beforehand, as do its trends. It had no case like this one, so this counts as unchecked."], "vertical_ionisation_energy_eV": {"ωB97M-V": 10.03, "PBE0-D3(BJ)": 9.79, "r²SCAN-D4": 9.66, "B2GP-PLYP-D3(BJ)": 9.99, "CCSD(T)": 10.14}, "Hartree–Fock_orbitals_[binding_eV,kinetic_eV,electrons]": [[10.6, 12.6, 4, "moved to the ionisation energy"], [13.0, 20.2, 2], [16.7, 29.3, 2], [19.7, 36.3, 4], [33.8, 49.2, 2], [425.5, 601.8, 2]], "BEB_cross_section_Å²": {"12 eV": 0.82, "15 eV": 2.11, "20 eV": 3.92, "30 eV": 6.26, "50 eV": 7.67, "70 eV": 7.7, "100 eV": 7.17, "200 eV": 5.36, "500 eV": 3.01, "1000 eV": 1.8}, "its_peak": {"eV": 60, "Å²": 7.76}, "BEB_rate_coefficient_for_Maxwellian_electrons_m³_per_s": {"kT = 2 eV": {"value": 3.6e-16, "with_the_methods'_highest_and_lowest_ionisation_energies": [3.4e-16, 4.6e-16]}, "kT = 3 eV": {"value": 2.6e-15, "with_the_methods'_highest_and_lowest_ionisation_energies": [2.5e-15, 3.1e-15]}, "kT = 5 eV": {"value": 1.5e-14, "with_the_methods'_highest_and_lowest_ionisation_energies": [1.4e-14, 1.7e-14]}, "kT = 10 eV": {"value": 6.6e-14, "with_the_methods'_highest_and_lowest_ionisation_energies": [6.5e-14, 7.1e-14]}}, "on_G₀W₀'s_levels": {"G₀W₀_levels_[binding_eV,kinetic_eV,electrons,make-up]": [[10.3, 12.8, 4, "67% H 1s, 30% Al 3p"], [12.4, 22.8, 2, "44% H 1s, 26% N 2p"], [15.7, 27.2, 2, "59% N 2p, 22% Al 3s"], [18.9, 37.0, 4, "66% N 2p, 31% H 1s"], [30.1, 50.1, 2, "60% N 2s, 33% H 1s"], [394.2, 601.4, 2, "100% N 1s", "DFT's"]], "BEB_cross_section_Å²": {"12 eV": 0.655, "15 eV": 1.97, "20 eV": 3.87, "30 eV": 6.28, "50 eV": 7.78, "70 eV": 7.83, "100 eV": 7.31, "200 eV": 5.48, "500 eV": 3.08, "1000 eV": 1.84}, "its_peak": {"eV": 60, "Å²": 7.89}, "BEB_rate_coefficient_for_Maxwellian_electrons_m³_per_s": {"kT = 2 eV": 3.2e-16, "kT = 3 eV": 2.4e-15, "kT = 5 eV": 1.4e-14, "kT = 10 eV": 6.6e-14}, "agreement": "Its first level, at 10.30 eV, is 3% above ωB97M-V's vertical ionisation energy. Its peak is 2% above that on Hartree–Fock's levels, and its rate at kT = 3 eV is 8% below theirs."}, "in_ωB97M-V": {"dipole_moment_D": 5.4, "mean_polarisability_Å³": 6.78}, "atoms_in_ωB97X-D3(BJ)_Å": "Al 0.000 0.000 0.000; H 1.146 -1.000 -0.499; H -0.934 0.667 -1.116; H -0.652 -0.282 1.435; N 1.168 1.634 0.479; H 1.845 1.397 1.198; H 1.677 1.965 -0.335; H 0.597 2.399 0.825", "run_times": ["ωB97X-D3(BJ) relaxations of a neutral species, with its vibrations, and its single points in four functionals and with spin–orbit coupling, and its ions at that structure, its Hartree–Fock orbitals and its dipole in small fields, in PySCF (8 atoms): 107 s on 4 vCPUs (Intel Xeon).", "ωB97X-D3(BJ) single points of a neutral and its cation, with the neutral's Hartree–Fock orbitals and G0W0 levels, in PySCF (8 atoms): 20 s on 4 vCPUs (Intel Xeon)."]}